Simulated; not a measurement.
{"formula": "PdGa3", "space_group": "Cmcm", "property": "electric field gradients and quadrupole couplings", "method": {"name": "r²SCAN", "program": "our DFT code", "known_error": "In our tests on 74 crystals, 83 quadrupole couplings of various elements lay typically 10% from the measured ones, and within 25% four times in five, though small ones can be far off."}, "notes": ["The gradients are for atoms at rest. Vzz is the tensor's principal value of largest size. A coupling is the size of eQVzz/h, for the isotope's tabulated quadrupole moment Q (Stone, IAEA, INDC(NDS)-0833, 2021). A site's number counts its element's sites in the structure's order.", "The gradient at Pd is what is left of large parts that cancel. In our repeats of gradients over 0.3 × 10²¹ V/m² that passed our other checks, our DFT code's and VASP's sizes differed by over a quarter at 3 of 36 sites of Pd and 12 of 55 of Pt."], "caution": "Some of these results are doubtful; see the notes after them.", "values": {"sites": {"Pd": {"Vzz_1e21_V_per_m2": 3.25, "asymmetry": 0.24, "isotope": "105Pd", "quadrupole_coupling_size_MHz": 51.8, "highest_NQR_line_MHz": 15.4}, "Ga1": {"Vzz_1e21_V_per_m2": 9.92, "asymmetry": 1.0, "isotope": "69Ga", "quadrupole_coupling_size_MHz": 41.0, "highest_NQR_line_MHz": 23.7}, "Ga2": {"Vzz_1e21_V_per_m2": -1.75, "asymmetry": 0.91, "Vzz_axis": "towards a neighbouring Ga", "isotope": "69Ga", "quadrupole_coupling_size_MHz": 7.23, "highest_NQR_line_MHz": 4.09}}}, "structure": {"cell": {"a": 3.763, "b": 8.742, "c": 8.091}, "sites": [["Pd", "4c", 0, 0.2062, 0.25], ["Ga", "4c", 0, 0.9184, 0.25], ["Ga", "8f", 0, 0.3604, 0.537]], "relaxed_in": "r²SCAN", "starting_structure": "a calculated one from the Alexandria database"}, "ground_state": {"method": "r²SCAN", "program": "our DFT code", "energy_above_hull_meV_per_atom": 31, "magnetic_order": "none"}, "notes_on_the_results": {"notes": ["By Löwdin's projections, Ga1's p orbital along the axis of Vzz holds 0.44 electrons, and the two across it 0.65 each on average; Ga2's p orbital along the axis of Vzz holds 0.70 electrons, and the two across it 0.69 each on average. These counts move charge from anions to cations, so they compare only between sites with like neighbours, and to about 0.03 electron. In our tests such counts followed large changes of a gradient, but not always those of about 10%.", "At Pd, a coarser mesh of k-points may change the gradient by up to a quarter, or by 0.04 × 10²¹ V/m² where it is small.", "Where the asymmetry is near 1, Vzz's sign and axis say little."]}, "run_times": {"this_property": ["Our DFT code, r²SCAN single point with electric field gradients, 2 runs (8 atoms): 12 s (1,512 k-points) and 22 s (3,000 k-points) on 16 vCPUs (AMD EPYC).", "Our DFT code, r²SCAN single point (8 atoms, 640 k-points): 31 s on 4 vCPUs (AMD EPYC).", "Together these used 11 vCPU-minutes."]}}